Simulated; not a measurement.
{"material": "amorphous Ge₅₀Si₁₁Se₃₉", "nominal_atomic_percent": {"Ge": 50.0, "Se": 39.0, "Si": 11.0}, "how_its_cells_were_made": "A learned potential (a NEP) cooled 6 melts of about 100 atoms (starting temperature 1200 K) at 0.7 K/ps, under 0.3 GPa, and another, PET-MAD, annealed them. VASP, in r²SCAN+rVV10 without spin, then relaxed each glass's atoms and volume at 0 K. The melts were cooled under a load, which was chosen to bring six trial glasses near their measured densities. So fast a quench leaves more disorder than a real glass has, and the composition may really crystallise or unmix.", "cells": 6, "density": {"method": "The volume that VASP's r²SCAN+rVV10 gave after the learned potential's quench.", "known_error": "It was about 4% under the measured density in 32 chalcogenide glasses and films.", "g_per_cm3": 4.51}, "thermal_conductivity": {"method": "Calculated by the harmonic theory of Allen and Feldman, in r²SCAN+rVV10 without spin, by our plane-wave PAW DFT code. That relaxed each cell's atoms again at its volume, to 0.003 eV/Å, and found its force constants by perturbation theory, at 300 eV and Γ. They were interpolated to 4×4×4 wavevectors, with the long-ranged forces of the Born charges. Those forces are left out in cells 1, 3 and 4, and the levels there are smeared by 0.05 eV. A mode's diffusivity sums its couplings to the others by the heat flux, and we gave that sum's delta function a Gaussian's standard deviation of 0.48 to 0.51 meV, which is four spacings of the lower half of the modes. The modes have Bose–Einstein statistics, and the structure is frozen at every temperature. Anharmonicity, the long free paths of sound waves, any electrons' heat and a film's interfaces are left out.", "known_error": "It usually reads low, and it failed its check on changes. For about 35 chalcogenide glasses and films at room temperature, it gave a median of about 0.75 of the measured value, and 0.6 to 1.15 for eight in ten. Most bulk selenides read about 0.7, as did Ge₂Sb₂Te₅, the best-measured film, while one laboratory's films and two Te-rich glasses mostly read high. It followed the changes among bulk Ge–Ga–Se glasses, but among like tellurides it did worse than assuming none. Other temperatures are unchecked, and many such glasses soften or crystallise below 600 K.", "numerical_tests": "In tests on about ten chalcogenide cells, another k-point moved the value at 300 K by up to 4%, and the recommended 500 eV by about 1% at most. Leaving out the Born charges' forces lowered it by 2 to 6%. VASP's force constants, with our own sum, gave 7% more in one cell. Twice the atoms moved GeSe₂'s by −1 ± 3%.", "at_300_k_w_per_m_k": 0.224, "its_standard_error_over_the_cells": 0.006, "by_cell_at_300_k_w_per_m_k": {"1": 0.219, "2": 0.201, "3": 0.225, "4": 0.233, "5": 0.221, "6": 0.244}, "thermal_diffusivity_at_300_k_mm2_per_s": 0.151, "by_temperature_w_per_m_k": {"100 K": 0.194, "150 K": 0.211, "200 K": 0.218, "250 K": 0.222, "300 K": 0.224, "400 K": 0.226, "500 K": 0.227, "600 K": 0.228}, "notes_on_the_results": {"cautions": ["Cell 4: Its response to a field was very uneven, or off by over 10% by the program's estimate, so it was run again without the field."]}}, "minimum_thermal_conductivity": {"method": "Cahill and Pohl's formula, for comparison, with the speeds of sound from Voigt's averages of VASP's r²SCAN+rVV10 elastic constants. For those a learned potential proposed how the ions follow a strain.", "known_error": "It reads high. For about 35 chalcogenides, the value at 300 K was a median 1.3 times the measured one, and 1.1 to 2.1 for eight in ten. Such cells' Young's moduli average about 14% under the measured ones, so the speeds are probably a little low.", "longitudinal_and_transverse_speeds_km_per_s": [3.34, 1.88], "at_300_k_w_per_m_k": 0.44, "at_high_temperature_w_per_m_k": 0.45}, "thermodynamics": {"method": "Our harmonic sums over the same r²SCAN+rVV10 modes of our DFT code, at constant volume.", "known_error": "They weren't checked against measurements. They leave out anharmonicity, expansion, the glass transition and the configurational entropy.", "heat_capacity_j_per_g_k": {"100 K": 0.224, "150 K": 0.277, "200 K": 0.304, "250 K": 0.32, "300 K": 0.33, "400 K": 0.34, "500 K": 0.346, "600 K": 0.348}, "vibrational_entropy_at_300_k_j_per_k_and_mole_of_atoms": 36.3, "zero_point_energy_mev_per_atom": 32.0}, "vibrations": {"method": "Our sums over the same harmonic r²SCAN+rVV10 modes and Allen–Feldman diffusivities of our DFT code, with the cells pooled. A participation ratio is 1 where all atoms share a mode's energy equally.", "known_error": "They weren't checked against measurements. In four cells of various glasses, VASP's wavenumbers agreed within about 5 cm⁻¹ (root mean square). So small a cell describes the lowest band poorly, and overstates a localised mode's participation ratio.", "columns": ["per cent of the modes", "their mean diffusivity in mm²/s", "per cent of the conductivity at 300 K", "their mean participation ratio at Γ", "per cent of the infrared intensity at Γ, by the Born charges of cells 2, 5 and 6"], "by_wavenumber_per_cm": {"0 to 50": [8.9, 0.424, 27.1, 0.36, 2.3], "50 to 100": [24.9, 0.239, 42.0, 0.48, 7.8], "100 to 150": [16.2, 0.144, 16.3, 0.4, 10.1], "150 to 200": [12.1, 0.097, 7.9, 0.28, 13.4], "200 to 250": [15.8, 0.046, 4.8, 0.22, 16.5], "250 to 300": [11.1, 0.022, 1.5, 0.13, 10.3], "300 to 350": [1.5, 0.002, 0.0, 0.04, 3.2], "350 to 400": [4.2, 0.009, 0.2, 0.04, 18.3], "400 to 450": [4.2, 0.011, 0.2, 0.04, 14.3], "450 to 500": [0.9, 0.002, 0.0, 0.03, 3.7], "500 to 550": [0.2, 0.0, 0.0, 0.02, 0.2]}}, "dielectric_response": {"method": "Perturbation theory in r²SCAN+rVV10 by our DFT code, on one shifted k-point, with the ions' part from the harmonic modes at Γ. One soft mode can dominate that part in a cell, so these are medians over cells 2, 5 and 6.", "known_error": "These weren't checked against measurements, and defect levels in a quenched cell's gap can inflate them. In 99 chalcogenide cells the electronic constant was a median 6% above that of a method in VASP, and the static one 9%. In cells 2, 5 and 6, the program warned that the k-points may be too few for this response.", "electronic_dielectric_constant": 12.0, "static_dielectric_constant": 19.1, "mean_born_charges_e": {"Ge": 1.09, "Se": -1.9, "Si": 1.83}}, "run_times": ["r²SCAN+rVV10 relaxation, perturbation theory and Allen–Feldman sums in our DFT code, 3 runs (100 atoms): 699 to 913 s each on 16 vCPUs (AMD EPYC).", "r²SCAN+rVV10 relaxation, perturbation theory with a field and Allen–Feldman sums in our DFT code, 4 runs (100 atoms): 808 to 1,033 s each on 16 vCPUs (AMD EPYC)."]}